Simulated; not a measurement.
{"series": "The ions of TaFClₙ, in the gas", "what_changes": "the number of Cl ligands, n", "about": "These values are gathered from the members' own records, and the series may have further members that aren't given here. A pair of members is compared in the methods that have both. The methods disagree on it if two put it in opposite orders, each by more than any stated margin, and it's otherwise too close to tell if one is within that margin. Signs are counted likewise. A percentage is null where the mean size is within the margin. Agreement between methods doesn't show that they're right.", "quantities": [{"quantity": "the vertical ionisation energy, in eV", "methods_and_checks": ["Single points in PySCF, in a triple-zeta basis with diffuse functions (quadruple zeta for CCSD(T)), on ωB97X-D3(BJ) structures, with a shared spin–orbit shift and, unless the value is vertical, zero-point energy. A member may never have been made. The check that follows covers only the members that are marked as within it. On 24 measured vertical ionisation energies of transition metals' compounds (d⁰ and d¹⁰ halides and oxides, metallocenes and two carbonyls), ωB97M-V is off by a mean of 0.22 eV (2.3%), which passes the limit of 5% that was set beforehand, as do its trends."], "members": [{"member": "TaF", "note": "The spin–orbit shift, which is only rough for a transition metal's ions, is 0.18 eV for this value. In the reference determinant of CCSD(T), TaF is a mixture of spins (⟨S²⟩ is 2.16, against 2.00 for a pure triplet), which makes CCSD(T) and B2GP-PLYP-D3(BJ) less sure.", "ωB97M-V": 7.79, "PBE0-D3(BJ)": 7.51, "r²SCAN-D4": 7.38, "B2GP-PLYP-D3(BJ)": 7.62, "CCSD(T)": 7.75}, {"member": "TaFCl", "note": "The doublet of TaFCl lies too close to its quartet to be sure of its spin.", "ωB97M-V": 8.28, "PBE0-D3(BJ)": 8.37, "r²SCAN-D4": 8.31, "B2GP-PLYP-D3(BJ)": 8.22, "CCSD(T)": 8.29}, {"member": "TaFCl2", "note": "The triplet of TaFCl2 lies too close to its singlet to be sure of its spin. In ωB97M-V, TaFCl2 is a mixture of spins (⟨S²⟩ is 0.29, against 0.00 for a pure singlet), and no energy is corrected for that.", "ωB97M-V": 7.99, "PBE0-D3(BJ)": 7.83, "r²SCAN-D4": 7.77, "B2GP-PLYP-D3(BJ)": 7.8, "CCSD(T)": 7.87}, {"member": "TaFCl3", "ωB97M-V": 8.02, "PBE0-D3(BJ)": 7.91, "r²SCAN-D4": 7.77, "B2GP-PLYP-D3(BJ)": 7.76, "CCSD(T)": 7.83}, {"member": "TaFCl4", "ωB97M-V": 11.54, "PBE0-D3(BJ)": 11.22, "r²SCAN-D4": 10.96, "B2GP-PLYP-D3(BJ)": 11.47, "CCSD(T)": 11.55}], "agreement": {"margin": 0.05, "all methods": {"on_each_member's_sign": {"agree": 5, "disagree": 0}, "on_each_pair's_order": {"agree": 9, "disagree": 0, "too_close_to_tell": 1}}, "PBE0-D3(BJ) against ωB97M-V": {"on_each_member's_sign": {"agree": 5, "disagree": 0}, "on_each_pair's_order": {"agree": 9, "disagree": 0, "too_close_to_tell": 1}, "mean_difference": -0.156, "mean_absolute_difference_as_percent_of_the_mean_size": 2.2, "mean_absolute_difference_in_changes_between_members_as_percent_of_their_mean_size": 12.7}, "r²SCAN-D4 against ωB97M-V": {"on_each_member's_sign": {"agree": 5, "disagree": 0}, "on_each_pair's_order": {"agree": 9, "disagree": 0, "too_close_to_tell": 1}, "mean_difference": -0.286, "mean_absolute_difference_as_percent_of_the_mean_size": 3.4, "mean_absolute_difference_in_changes_between_members_as_percent_of_their_mean_size": 18.1}, "B2GP-PLYP-D3(BJ) against ωB97M-V": {"on_each_member's_sign": {"agree": 5, "disagree": 0}, "on_each_pair's_order": {"agree": 9, "disagree": 0, "too_close_to_tell": 1}, "mean_difference": -0.15, "mean_absolute_difference_as_percent_of_the_mean_size": 1.7, "mean_absolute_difference_in_changes_between_members_as_percent_of_their_mean_size": 6.7}, "CCSD(T) against ωB97M-V": {"on_each_member's_sign": {"agree": 5, "disagree": 0}, "on_each_pair's_order": {"agree": 9, "disagree": 0, "too_close_to_tell": 1}, "mean_difference": -0.066, "mean_absolute_difference_as_percent_of_the_mean_size": 0.8, "mean_absolute_difference_in_changes_between_members_as_percent_of_their_mean_size": 6.8}}}, {"quantity": "the adiabatic ionisation energy, in eV", "methods_and_checks": ["Single points in PySCF, in a triple-zeta basis with diffuse functions (quadruple zeta for CCSD(T)), on ωB97X-D3(BJ) structures, with a shared spin–orbit shift and, unless the value is vertical, zero-point energy. A member may never have been made. Each ion has the lowest form that any start reached. Other isomers weren't searched for, and may lie lower. The check that follows covers only the members that are marked as within it. On 23 measured adiabatic ionisation energies of transition metals' compounds (small oxides, carbonyls, Cp compounds and three monofluorides), ωB97M-V is off by a mean of 0.22 eV (2.9%), which passes the limit of 5% that was set beforehand, as do its trends."], "members": [{"member": "TaF", "note": "The spin–orbit shift, which is only rough for a transition metal's ions, is 0.19 eV for this value. In the reference determinant of CCSD(T), TaF is a mixture of spins (⟨S²⟩ is 2.16, against 2.00 for a pure triplet), which makes CCSD(T) and B2GP-PLYP-D3(BJ) less sure.", "ωB97M-V": 7.74, "PBE0-D3(BJ)": 7.45, "r²SCAN-D4": 7.33, "B2GP-PLYP-D3(BJ)": 7.58, "CCSD(T)": 7.72}, {"member": "TaFCl", "note": "The doublet of TaFCl lies too close to its quartet to be sure of its spin.", "ωB97M-V": 7.85, "PBE0-D3(BJ)": 7.92, "r²SCAN-D4": 7.85, "B2GP-PLYP-D3(BJ)": 7.87, "CCSD(T)": 7.96}, {"member": "TaFCl2", "note": "The triplet of TaFCl2 lies too close to its singlet to be sure of its spin. In ωB97M-V, TaFCl2 is a mixture of spins (⟨S²⟩ is 0.29, against 0.00 for a pure singlet), and no energy is corrected for that.", "ωB97M-V": 7.87, "PBE0-D3(BJ)": 7.7, "r²SCAN-D4": 7.66, "B2GP-PLYP-D3(BJ)": 7.69, "CCSD(T)": 7.79}, {"member": "TaFCl3", "ωB97M-V": 7.33, "PBE0-D3(BJ)": 7.22, "r²SCAN-D4": 7.11, "B2GP-PLYP-D3(BJ)": 7.14, "CCSD(T)": 7.22}, {"member": "TaFCl4", "ωB97M-V": 10.49, "PBE0-D3(BJ)": 10.32, "r²SCAN-D4": 10.28, "B2GP-PLYP-D3(BJ)": 10.46, "CCSD(T)": 10.55}], "agreement": {"margin": 0.05, "all methods": {"on_each_member's_sign": {"agree": 5, "disagree": 0}, "on_each_pair's_order": {"agree": 9, "disagree": 0, "too_close_to_tell": 1}}, "PBE0-D3(BJ) against ωB97M-V": {"on_each_member's_sign": {"agree": 5, "disagree": 0}, "on_each_pair's_order": {"agree": 9, "disagree": 0, "too_close_to_tell": 1}, "mean_difference": -0.134, "mean_absolute_difference_as_percent_of_the_mean_size": 2.0, "mean_absolute_difference_in_changes_between_members_as_percent_of_their_mean_size": 12.1}, "r²SCAN-D4 against ωB97M-V": {"on_each_member's_sign": {"agree": 5, "disagree": 0}, "on_each_pair's_order": {"agree": 9, "disagree": 0, "too_close_to_tell": 1}, "mean_difference": -0.21, "mean_absolute_difference_as_percent_of_the_mean_size": 2.5, "mean_absolute_difference_in_changes_between_members_as_percent_of_their_mean_size": 12.9}, "B2GP-PLYP-D3(BJ) against ωB97M-V": {"on_each_member's_sign": {"agree": 5, "disagree": 0}, "on_each_pair's_order": {"agree": 9, "disagree": 0, "too_close_to_tell": 1}, "mean_difference": -0.108, "mean_absolute_difference_as_percent_of_the_mean_size": 1.4, "mean_absolute_difference_in_changes_between_members_as_percent_of_their_mean_size": 8.8}, "CCSD(T) against ωB97M-V": {"on_each_member's_sign": {"agree": 5, "disagree": 0}, "on_each_pair's_order": {"agree": 9, "disagree": 0, "too_close_to_tell": 1}, "mean_difference": -0.008, "mean_absolute_difference_as_percent_of_the_mean_size": 0.9, "mean_absolute_difference_in_changes_between_members_as_percent_of_their_mean_size": 9.0}}}, {"quantity": "the adiabatic electron affinity, in eV", "methods_and_checks": ["Single points in PySCF, in a triple-zeta basis with diffuse functions (quadruple zeta for CCSD(T)), on ωB97X-D3(BJ) structures, with a shared spin–orbit shift and, unless the value is vertical, zero-point energy. A member may never have been made. Each ion has the lowest form that any start reached. Other isomers weren't searched for, and may lie lower. The check that follows covers only the members that are marked as within it. On 36 measured adiabatic electron affinities of transition metals' compounds (mostly oxides and carbonyls, with only two halides), ωB97M-V is off by a mean of 0.20 eV (9.8%), which passes the limit of 12% that was set beforehand, as do its trends."], "members": [{"member": "TaF", "note": "The spin–orbit shift, which is only rough for a transition metal's ions, is 0.14 eV for this value. In the reference determinant of CCSD(T), TaF is a mixture of spins (⟨S²⟩ is 2.16, against 2.00 for a pure triplet), which makes CCSD(T) and B2GP-PLYP-D3(BJ) less sure.", "ωB97M-V": 0.55, "PBE0-D3(BJ)": 0.7, "r²SCAN-D4": 0.79, "B2GP-PLYP-D3(BJ)": 0.55, "CCSD(T)": 0.57}, {"member": "TaFCl", "note": "The methods disagree on the spin of TaFCl⁻: the singlet is lower in r²SCAN-D4, by up to 0.11 eV. The relaxed TaFCl⁻ is taken as the triplet in every method. The doublet of TaFCl lies too close to its quartet to be sure of its spin.", "ωB97M-V": 1.6, "PBE0-D3(BJ)": 1.27, "r²SCAN-D4": 1.13, "B2GP-PLYP-D3(BJ)": 1.47, "CCSD(T)": 1.54}, {"member": "TaFCl2", "note": "The triplet of TaFCl2 lies too close to its singlet to be sure of its spin. In ωB97M-V, TaFCl2 is a mixture of spins (⟨S²⟩ is 0.29, against 0.00 for a pure singlet), and no energy is corrected for that.", "ωB97M-V": 1.13, "PBE0-D3(BJ)": 1.13, "r²SCAN-D4": 1.06, "B2GP-PLYP-D3(BJ)": 1.2, "CCSD(T)": 1.25}, {"member": "TaFCl3", "note": "In ωB97M-V, TaFCl3⁻ is a mixture of spins (⟨S²⟩ is 0.18, against 0.00 for a pure singlet), and no energy is corrected for that.", "ωB97M-V": 1.99, "PBE0-D3(BJ)": 1.75, "r²SCAN-D4": 1.76, "B2GP-PLYP-D3(BJ)": 1.85, "CCSD(T)": 2.05}, {"member": "TaFCl4", "ωB97M-V": 2.64, "PBE0-D3(BJ)": 2.42, "r²SCAN-D4": 2.25, "B2GP-PLYP-D3(BJ)": 2.39, "CCSD(T)": 2.51}], "agreement": {"margin": 0.05, "all methods": {"on_each_member's_sign": {"agree": 5, "disagree": 0}, "on_each_pair's_order": {"agree": 10, "disagree": 0}}, "PBE0-D3(BJ) against ωB97M-V": {"on_each_member's_sign": {"agree": 5, "disagree": 0}, "on_each_pair's_order": {"agree": 10, "disagree": 0}, "mean_difference": -0.128, "mean_absolute_difference_as_percent_of_the_mean_size": 11.9, "mean_absolute_difference_in_changes_between_members_as_percent_of_their_mean_size": 23.8}, "r²SCAN-D4 against ωB97M-V": {"on_each_member's_sign": {"agree": 5, "disagree": 0}, "on_each_pair's_order": {"agree": 10, "disagree": 0}, "mean_difference": -0.184, "mean_absolute_difference_as_percent_of_the_mean_size": 17.7, "mean_absolute_difference_in_changes_between_members_as_percent_of_their_mean_size": 34.5}, "B2GP-PLYP-D3(BJ) against ωB97M-V": {"on_each_member's_sign": {"agree": 5, "disagree": 0}, "on_each_pair's_order": {"agree": 10, "disagree": 0}, "mean_difference": -0.09, "mean_absolute_difference_as_percent_of_the_mean_size": 7.5, "mean_absolute_difference_in_changes_between_members_as_percent_of_their_mean_size": 15.5}, "CCSD(T) against ωB97M-V": {"on_each_member's_sign": {"agree": 5, "disagree": 0}, "on_each_pair's_order": {"agree": 10, "disagree": 0}, "mean_difference": 0.002, "mean_absolute_difference_as_percent_of_the_mean_size": 4.9, "mean_absolute_difference_in_changes_between_members_as_percent_of_their_mean_size": 12.3}}}, {"quantity": "the peak of the total cross section for ionisation by electrons, in Å²", "methods_and_checks": ["The binary-encounter-Bethe (BEB) model, on PySCF's Hartree–Fock orbitals with its threshold moved to DFT's ionisation energy, or on G₀W₀'s levels from ωB97X-D3(BJ). Both have core potentials beyond Ne. On 1 measured peak cross section of a transition metal's compound, BEB on Hartree–Fock's levels is off by 0.30 Å² (2.0%), but that is too few to judge."], "members": [{"member": "TaF", "note": "In the reference determinant of CCSD(T), TaF is a mixture of spins (⟨S²⟩ is 2.16, against 2.00 for a pure triplet), which makes CCSD(T) and B2GP-PLYP-D3(BJ) less sure.", "BEB on Hartree–Fock's levels": 6.29, "BEB on G₀W₀'s levels": 7.67}, {"member": "TaFCl", "note": "The doublet of TaFCl lies too close to its quartet to be sure of its spin.", "BEB on Hartree–Fock's levels": 9.06, "BEB on G₀W₀'s levels": 9.98}, {"member": "TaFCl2", "note": "The triplet of TaFCl2 lies too close to its singlet to be sure of its spin. In ωB97M-V, TaFCl2 is a mixture of spins (⟨S²⟩ is 0.29, against 0.00 for a pure singlet), and no energy is corrected for that.", "BEB on Hartree–Fock's levels": 11.3, "BEB on G₀W₀'s levels": 12.7}, {"member": "TaFCl3", "BEB on Hartree–Fock's levels": 13.4, "BEB on G₀W₀'s levels": 15.5}, {"member": "TaFCl4", "BEB on Hartree–Fock's levels": 15.8, "BEB on G₀W₀'s levels": 18.1}], "agreement": {"BEB on G₀W₀'s levels against BEB on Hartree–Fock's levels": {"on_each_member's_sign": {"agree": 5, "disagree": 0}, "on_each_pair's_order": {"agree": 10, "disagree": 0}, "mean_difference": 1.62, "mean_absolute_difference_as_percent_of_the_mean_size": 14.5, "mean_absolute_difference_in_changes_between_members_as_percent_of_their_mean_size": 14.9}}}, {"quantity": "the mean static electronic polarisability, in Å³", "methods_and_checks": ["ωB97M-V without its VV10 term, in PySCF, with all electrons in x2c-TZVPPall and diffuse functions. The polarisability is the electronic part alone, from the dipole in small static fields. The check that follows covers only the members that are marked as within it. On 16 measured polarisabilities (of hydrides, halides, three metallocenes and OsO4), ωB97M-V is off by a mean of 0.31 Å³ (3.6%), which passes the limit of 6% that was set beforehand, as do its trends."], "members": [{"member": "TaF", "note": "In the reference determinant of CCSD(T), TaF is a mixture of spins (⟨S²⟩ is 2.16, against 2.00 for a pure triplet), which makes CCSD(T) and B2GP-PLYP-D3(BJ) less sure.", "ωB97M-V": 10.8}, {"member": "TaFCl", "note": "The doublet of TaFCl lies too close to its quartet to be sure of its spin.", "ωB97M-V": 9.27}, {"member": "TaFCl2", "note": "The triplet of TaFCl2 lies too close to its singlet to be sure of its spin. In ωB97M-V, TaFCl2 is a mixture of spins (⟨S²⟩ is 0.29, against 0.00 for a pure singlet), and no energy is corrected for that.", "ωB97M-V": 11.0}, {"member": "TaFCl3", "ωB97M-V": 12.4}, {"member": "TaFCl4", "ωB97M-V": 14.8}]}]}